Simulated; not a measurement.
{"property": "core-level binding energies and their shifts (XPS)", "surface": "α-cristobalite SiO₂(101) with 4.9 single silanols per nm²", "species": "What this step leaves on the surface.", "step": "Next cycle's ligand exchange, on α-cristobalite SiO₂(101) with 4.9 single silanols per nm²: first HfCl₄ binds at O–H and loses Cl as HCl; then H₂O replaces the grafted group's Cl with OH, releasing HCl (three times); and in this step ZnEt₂ binds at the grafted group's O–H and loses Et as C₂H₆", "equation": "Hf–O–H* + ZnEt₂ → Hf–O–ZnEt* + C₂H₆", "notation": "A star marks what is bound to the surface. The atoms before a grafted atom count the surface's hydrogens that its ligands have taken, and it may be bonded to more. Et is ethyl.", "molecules": ["HfCl₄, hafnium tetrachloride", "H₂O, water", "ZnEt₂, diethylzinc (DEZ)", "C₂H₆, ethane"], "series": ["Core levels after a step on α-cristobalite SiO₂(101) with 4.9 single silanols per nm², at a grafted M–OH: ZnEt₂ binds at O–H and loses Et as C₂H₆, changing the hydroxide or amide that is grafted beneath"], "slab": "The slab was cut from the bulk crystal, with two sheets of tetrahedra. Its lowest layers are held at the bulk's places, and their cut bonds are capped with H. Its top was annealed with the learned potential PET-MAD-S 1.6, and r²SCAN+rVV10 then chose among several forms. Here its cell has 67 O, 32 Si, 22 H, Hf, Zn and 2 C in all, on 1.63 nm², which makes 0.61 of the added species per nm².", "definition": "A binding energy is the energy that takes one electron out of that atom's core shell, with the other electrons relaxed and the nuclei held, as in the main line of an X-ray photoelectron spectrum (XPS). It counts from the clean face's vacuum level, with the substrate's own lines held where they are on the clean face, as spectra are aligned in practice. A measured spectrum counts from the sample's Fermi level, and so lies several eV lower, so it's the distances between the lines here, the substrate's included, that compare with one. A shift is this line less the other, so that a positive one is a higher binding energy. Its initial-state part is the change in the depth of the shell's Kohn–Sham level without a hole, and its final-state part is the rest, which is negative where the hole is better screened. Satellites, multiplets and vibrations are left out.", "method": "Plane-wave PAW DFT in VASP 6.6.1, in r²SCAN, HSE06 and PBEsol, all on that one structure, with a cutoff of 450 eV, real-space projectors, Gaussian smearing of 0.05 eV, the Γ point, and the Coulomb kernel cut off across the vacuum. The PAW files are O, Si_GW, H, Hf_sv_GW, Zn and C. Each energy is the difference of two self-consistent total energies, with and without the hole (ΔSCF). The hole is spherical and has no spin, and the rest of the core is frozen. The runs have no spin. The electron leaves the slab. Our own classical correction turns the thin slab, with a hole in every cell, into a thick solid with one hole. It treats the hole as a charge in a layered dielectric (after Komsa and Pasquarello, Phys. Rev. Lett. 110, 095505, 2013), whose permittivity is the slab's own answer to a field in r²SCAN. With a hole the bands' fillings are held, with few or no empty bands, so VASP's warnings of too few bands and of their order are expected. The energy is minimised until a step gains under 3 meV, or for at most 16 steps (twice, if those still gain over 30), in PBEsol from the ground state's orbitals, and then in each other functional from the last one's. That aims at the state which grows out of the ground state, though where the hole pulls an empty level down, electrons can drift into it. Charges are Bader's, from critic2, and count the hole's own. They're only a rough guide to a shift, since a hole makes its atom's basin swell, and the border between two atoms of one element moves easily. So a species' gain of Bader electrons overstates what the hole draws from the slab, most of all where its atom is bonded to the surface. A bond here is a distance within about 0.4 Å of the sum of two covalent radii.", "scale": "The calculation gives only differences, so each functional is made to match one measured line of each element, which no shift depends on: Hf 4f7/2 at 14.2 eV from the Fermi level in hafnium (as given by the X-Ray Data Booklet), with HSE06 made to match r²SCAN on HfCl4 gas instead; Zn 2p3/2 at 1021.8 eV from the Fermi level in zinc (as given by the X-Ray Data Booklet), with HSE06 made to match r²SCAN on ZnMe2 gas instead; O 1s at 539.9 eV in H2O gas (as given by Ozaki et al., 2016); C 1s at 290.84 eV in CH4 gas (as given by Wang and Chong, 2025); Si 2p3/2 at 107.1 eV in SiH4 gas (our estimate from the 107.3 eV that Ozaki et al., 2016 give for Si 2p, which we take for the doublet's centre). ", "known_errors": "Our lab check was on OH, water and small molecules on oxides, half of them on TiO₂. r²SCAN missed 14 measured shifts between two lines of one element in one sample by 0.30 eV on average, or 11% of their mean size (HSE06 by 0.31 eV and PBEsol by 0.29 eV), and by 1.1 at most, and had the right sign in 14 of the 14 of 0.2 eV or more. It missed 4 distances between lines of unlike elements by 0.34 eV on average, or 0.16% (HSE06 by 0.26 eV and PBEsol by 0.53 eV), and by 0.5 at most. That met our own marks. It had no case like this one, with such a species on this sort of substrate, so these values' errors may be larger. A transition metal's own line in a compound is less sure: r²SCAN missed 6 measured shifts of Ti, Cr, Fe and Co between gases by 0.45 eV on average, or 18% (HSE06 by 0.30 eV). The scale of Hf and Zn is set in a metallic crystal, and carries over to other materials less well. On such scales r²SCAN's binding energies of gases were off from measurements by -0.1 to +0.1 eV for Sn, -1.2 to -0.3 eV for Ti, -1.1 to -0.3 eV for Cr, +0.3 to +0.4 eV for Fe and +0.2 to +0.9 eV for Co (at most 0.3%), and no other element was tested. A distance between such a line and another element's has that error too, and shifts between like compounds should be surer. On the molecules by which we chose the PAW files, r²SCAN's shifts differed on average from those of all-electron PySCF, whose whole core relaxes, by 0.04 eV for Hf (2%; 3 molecules; 0.25 eV in the final-state part alone), 0.14 eV for Zn (6%; 3 molecules; 0.29 eV in the final-state part alone), 0.03 eV for O (2%; 8 molecules; 0.05 eV in the final-state part alone), 0.05 eV for C (1%; 10 molecules; 0.03 eV in the final-state part alone) and 0.18 eV for Si (7%; 6 molecules; 0.11 eV in the final-state part alone). In tests on a few insulators and semiconductors, a line moved by 0.03 eV on average and 0.16 at most with the holes twice as far apart, at the same coverage (21 holes, in PBEsol); by 0.03 eV on average and 0.10 at most with a thicker slab (9 holes, in PBEsol); by 0.01 eV on average and 0.08 at most with a finer k-mesh (15 holes, in PBEsol); by 0.03 eV on average and 0.13 at most with a cutoff of 600 eV and exact projectors (9 holes, in r²SCAN). Between our thin slabs of one compound, the distance of the substrate's own lines from each other varies by up to about 0.4 eV (0.7 in SrTiO₃). No shift of a surface species from a free molecule was checked against measurements, and such a one also has the error of the face's vacuum level. The lines are for this coverage, and include the field of the species in the other cells. In three PBEsol tests outside metals, a quarter of the coverage moved a line by 0.14 to 0.37 eV, or 14 to 27% of the species' change to the vacuum level. A line also depends on its structure: bonds 0.02 Å shorter moved one molecule's Hf 4f by 0.22 eV.", "substrate": {"about": "Its own lines are of a hole on one atom near the clean slab's middle, which is only 4 Å under its outermost atoms, moved by their initial-state shifts to the mean of that element's atoms there.", "binding_energy_eV": {"Si 2p3/2": {"r²SCAN": 108.64, "HSE06": 108.69, "PBEsol": 108.4}, "O 1s": {"r²SCAN": 537.97, "HSE06": 537.95, "PBEsol": 537.94}}, "electronic_permittivity_in_the_slab's_middle_in_r²SCAN": 2.2, "change_of_the_vacuum_level_from_the_clean_face's_in_r²SCAN_eV": -0.4}, "lines": [{"line": "Hf 4f7/2", "atom": "Hf1", "which_is": "Hf in C2H8HfO3Zn, bonded to 3 O, and to 2 O of the surface", "atoms_like_it_with_itself": 1, "bond_lengths_ang": {"O": [1.93, 2.0, 2.07], "surface O": [1.95, 2.19]}, "height_over_the_clean_face's_outermost_heavy_atom_ang": 1.1, "binding_energy_eV": {"r²SCAN": 22.53, "HSE06": 22.54, "PBEsol": 22.17}, "shifts": [{"from": "free HfCl4's Hf bonded to 4 Cl", "eV": {"r²SCAN": -1.74, "HSE06": -1.73, "PBEsol": -1.72}, "initial-state_part_in_r²SCAN_eV": -1.55, "final-state_part_in_r²SCAN_eV": -0.19}], "in_r²SCAN": {"bader_charge_without_and_with_the_hole_e": [2.65, 2.83], "species'_gain_of_bader_electrons_with_the_hole": 0.33, "correction_for_the_hole's_images_already_included_eV": 2.17}}, {"line": "Zn 2p3/2", "atom": "Zn2", "which_is": "Zn in C2H8HfO3Zn, bonded to C and O, and to O of the surface", "atoms_like_it_with_itself": 1, "bond_lengths_ang": {"C": [1.94], "O": [1.97], "surface O": [2.04]}, "height_over_the_clean_face's_outermost_heavy_atom_ang": 1.1, "binding_energy_eV": {"r²SCAN": 1027.62, "HSE06": 1027.7, "PBEsol": 1027.51}, "shifts": [{"from": "free ZnEt2's Zn bonded to 2 C", "eV": {"r²SCAN": -0.8, "HSE06": -0.71, "PBEsol": -0.86}, "initial-state_part_in_r²SCAN_eV": -0.47, "final-state_part_in_r²SCAN_eV": -0.33}], "in_r²SCAN": {"bader_charge_without_and_with_the_hole_e": [1.04, 1.62], "species'_gain_of_bader_electrons_with_the_hole": 0.15, "correction_for_the_hole's_images_already_included_eV": 2.17}}, {"line": "O 1s", "atom": "O3", "which_is": "O in C2H8HfO3Zn, bonded to H and Hf", "atoms_like_it_with_itself": 2, "bond_lengths_ang": {"H": [0.95], "Hf": [1.93]}, "height_over_the_clean_face's_outermost_heavy_atom_ang": 2.7, "binding_energy_eV": {"r²SCAN": 537.27, "HSE06": 537.24, "PBEsol": 537.32}, "shifts": [{"from": "the substrate's own line", "eV": {"r²SCAN": -0.7, "HSE06": -0.71, "PBEsol": -0.63}, "initial-state_part_in_r²SCAN_eV": -0.79, "final-state_part_in_r²SCAN_eV": 0.09}, {"from": "free H2O's O bonded to 2 H", "eV": {"r²SCAN": -2.63, "HSE06": -2.66, "PBEsol": -2.59}, "initial-state_part_in_r²SCAN_eV": -0.21, "final-state_part_in_r²SCAN_eV": -2.42}], "in_r²SCAN": {"bader_charge_without_and_with_the_hole_e": [-1.33, -0.77], "species'_gain_of_bader_electrons_with_the_hole": 0.17, "range_of_the_like_atoms'_initial-state_shifts_from_this_one_eV": [0.0, 0.26], "correction_for_the_hole's_images_already_included_eV": 2.29}}, {"line": "C 1s", "atom": "C4", "which_is": "C in C2H8HfO3Zn, bonded to 2 H, C and Zn", "atoms_like_it_with_itself": 1, "bond_lengths_ang": {"H": [1.09, 1.1], "C": [1.53], "Zn": [1.94]}, "height_over_the_clean_face's_outermost_heavy_atom_ang": 1.9, "binding_energy_eV": {"r²SCAN": 288.98, "HSE06": 288.97, "PBEsol": 289.13}, "shifts": [{"from": "free ZnEt2's C bonded to 2 H, C and Zn", "eV": {"r²SCAN": -0.48, "HSE06": -0.49, "PBEsol": -0.49}, "initial-state_part_in_r²SCAN_eV": 0.25, "final-state_part_in_r²SCAN_eV": -0.73}], "in_r²SCAN": {"bader_charge_without_and_with_the_hole_e": [-0.28, -1.15], "species'_gain_of_bader_electrons_with_the_hole": 0.11, "correction_for_the_hole's_images_already_included_eV": 2.22}}, {"line": "O 1s", "atom": "O5", "which_is": "O in C2H8HfO3Zn, bonded to H, Zn and Hf", "atoms_like_it_with_itself": 1, "bond_lengths_ang": {"H": [0.96], "Zn": [1.97], "Hf": [2.07]}, "height_over_the_clean_face's_outermost_heavy_atom_ang": 1.8, "binding_energy_eV": {"r²SCAN": 538.03, "HSE06": 538.03, "PBEsol": 538.03}, "shifts": [{"from": "the substrate's own line", "eV": {"r²SCAN": 0.06, "HSE06": 0.08, "PBEsol": 0.09}, "initial-state_part_in_r²SCAN_eV": 0.08, "final-state_part_in_r²SCAN_eV": -0.02}, {"from": "free H2O's O bonded to 2 H", "eV": {"r²SCAN": -1.87, "HSE06": -1.87, "PBEsol": -1.87}, "initial-state_part_in_r²SCAN_eV": 0.67, "final-state_part_in_r²SCAN_eV": -2.54}], "in_r²SCAN": {"bader_charge_without_and_with_the_hole_e": [-1.3, -0.78], "species'_gain_of_bader_electrons_with_the_hole": 0.15, "correction_for_the_hole's_images_already_included_eV": 2.21}}, {"line": "C 1s", "atom": "C6", "which_is": "C in C2H8HfO3Zn, bonded to 3 H and C", "atoms_like_it_with_itself": 1, "bond_lengths_ang": {"H": [1.09, 1.09, 1.1], "C": [1.53]}, "height_over_the_clean_face's_outermost_heavy_atom_ang": 1.3, "binding_energy_eV": {"r²SCAN": 289.64, "HSE06": 289.65, "PBEsol": 289.66}, "shifts": [{"from": "free ZnEt2's C bonded to 3 H and C", "eV": {"r²SCAN": -0.72, "HSE06": -0.73, "PBEsol": -0.75}, "initial-state_part_in_r²SCAN_eV": 0.04, "final-state_part_in_r²SCAN_eV": -0.76}], "in_r²SCAN": {"bader_charge_without_and_with_the_hole_e": [0.02, -1.09], "species'_gain_of_bader_electrons_with_the_hole": 0.07, "correction_for_the_hole's_images_already_included_eV": 2.19}}, {"line": "O 1s", "atom": "O7", "which_is": "surface O bonded to Si, and to Zn and Hf of the species", "atoms_like_it_with_itself": 1, "bond_lengths_ang": {"Si": [1.61], "species Zn": [2.04], "species Hf": [2.19]}, "height_over_the_clean_face's_outermost_heavy_atom_ang": 0.0, "binding_energy_eV": {"r²SCAN": 537.02, "HSE06": 537.01, "PBEsol": 537.06}, "shifts": [{"from": "the substrate's own line", "eV": {"r²SCAN": -0.96, "HSE06": -0.94, "PBEsol": -0.88}, "initial-state_part_in_r²SCAN_eV": -0.38, "final-state_part_in_r²SCAN_eV": -0.58}], "in_r²SCAN": {"bader_charge_without_and_with_the_hole_e": [-1.51, -0.87], "correction_for_the_hole's_images_already_included_eV": 2.08}}, {"line": "O 1s", "atom": "O8", "which_is": "surface O bonded to Si, and to Hf of the species", "atoms_like_it_with_itself": 1, "bond_lengths_ang": {"Si": [1.6], "species Hf": [1.95]}, "height_over_the_clean_face's_outermost_heavy_atom_ang": -0.3, "binding_energy_eV": {"r²SCAN": 536.92, "HSE06": 536.91, "PBEsol": 536.94}, "shifts": [{"from": "the substrate's own line", "eV": {"r²SCAN": -1.06, "HSE06": -1.04, "PBEsol": -1.0}, "initial-state_part_in_r²SCAN_eV": -0.57, "final-state_part_in_r²SCAN_eV": -0.49}], "in_r²SCAN": {"bader_charge_without_and_with_the_hole_e": [-1.46, -0.82], "correction_for_the_hole's_images_already_included_eV": 2.05}}], "agreement_of_the_functionals": {"shifts_whose_sign_they_agree_on": 9, "shifts_whose_sign_they_disagree_on": 0, "other_shifts_within_0.1_eV_of_zero_in_one_or_more": 1, "their_mean_span": "0.05 eV, or 5% of the shifts' mean size"}, "clean_face's_top_atoms'_binding_energies_in_r²SCAN_eV": ["O bonded to H and Si, 0.3 Å deep: 538.52", "O bonded to 2 Si, 1.3 Å deep: 538.13", "O bonded to 2 Si, 1.9 Å deep: 538.04", "O bonded to 2 Si, 2.9 Å deep: 537.98"], "structure": {"about": "In Å, with z along the outward normal. The atoms with lines are numbered, and the rest of the species and the slab's nearest atoms follow.", "cell_ang": [[12.857, 0.0, 0.0], [-2.052, 12.692, 0.0], [0.0, 0.0, 22.0]], "atoms": ["Hf1 0.00 0.00 0.00", "Zn2 2.89 -1.48 0.02", "O3 -1.14 -0.07 1.55", "C4 4.64 -1.24 0.81", "O5 1.04 -1.66 0.67", "C6 5.39 -0.04 0.23", "O7 1.91 -0.06 -1.08", "O8 -1.25 -0.42 -1.44", "H 0.78 -2.14 1.46", "O 0.27 1.98 0.11", "H 1.03 2.46 -0.21", "H -1.50 0.36 2.33", "H 4.84 0.89 0.35", "H 6.37 0.10 0.70", "H 5.58 -0.15 -0.85", "H 5.24 -2.15 0.73", "H 4.47 -1.08 1.88", "Si -1.53 -1.02 -2.90", "Si 2.27 0.64 -2.49", "H -1.06 2.77 -0.54", "O 5.67 -3.50 -1.23", "O 2.65 -3.54 -1.38", "O 0.96 1.50 -2.90", "O -1.04 0.08 -4.00", "O -0.69 -2.38 -3.08", "H 3.59 -3.70 -1.17", "O -1.80 3.19 -1.05", "O 2.55 -0.47 -3.64", "O -3.06 -1.44 -3.16", "O 3.54 1.65 -2.40", "O 4.69 -1.75 -2.87", "O 7.28 -1.64 -2.43", "O 6.08 1.79 -3.06", "H 6.02 -4.40 -1.18", "Si 6.01 -2.64 -2.57", "Si -0.23 1.48 -4.00", "O -0.17 4.83 -2.42"]}, "run_times": ["the ground state of a slab in VASP, in PBEsol and then r²SCAN and then HSE06, with its answer to a field (125 atoms): 768 s on 16 vCPUs (AMD EPYC).", "a core hole of a slab in VASP, in PBEsol and then r²SCAN and then HSE06, 8 runs (125 atoms): 493 to 1,984 s each on 16 vCPUs (AMD EPYC, Intel Xeon)."]}